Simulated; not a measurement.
{"formula": "PrNi4B", "space_group": "P6/mmm", "property": "vacancy", "of": {"defect": "B vacancy", "charge": 0}, "method": {"name": "r²SCAN supercell, relaxed in a fixed cell", "program": "our DFT code", "known_error": "In 25 pure metals the vacancy's energy was 0.3 eV from the measured one on average and up to 1.1 eV off; no alloy or metallic compound was checked, and of magnetic compounds only two oxides, whose O vacancies were 0.3 and 0.9 eV too high."}, "notes": ["It is in a supercell of 96 atoms that repeats every 10.1 Å.", "The 4f electrons of Pr are held in the core, so their moments are left out, and their number can't change beside a vacancy.", "In the compound the chemical potential of B is at most its element's, and wherever it is lower, the vacancy costs less by as much.", "The remaining notes are on the crystal's structure and ground state.", "Pr is calculated as trivalent, with its 4f electrons held in the core, so their moment and levels are left out. Its PAW file is pslibrary's, regenerated with an added f projector that was set by agreement with VASP."], "caution": "Some of these results are doubtful; see the notes after them.", "values": {"formation_energy_with_its_atom_put_in_its_element_eV": 1.4, "the_same_with_no_atom_moved_eV": 1.57, "element_as": "α-rhombohedral B (space group R-3m)", "change_of_net_moment_without_4f_moments_muB": 0.0}, "structure": {"cell": {"a": 5.056, "c": 6.917}, "sites": [["Pr", "1a", 0, 0, 0], ["Pr", "1b", 0, 0, 0.5], ["Ni", "2c", "1/3", "2/3", 0], ["Ni", "6i", 0.5, 0, 0.2938], ["B", "2d", "1/3", "2/3", 0.5]], "relaxed_in": "r²SCAN", "starting_structure": "a calculated one from the Materials Project"}, "ground_state": {"method": "r²SCAN", "program": "our DFT code", "energy_above_hull_meV_per_atom": 0, "magnetic_order_without_4f_moments": "none"}, "notes_on_the_results": {"notes": ["The energy with no atom moved is rough, since it adds the gain by relaxing as found on the relaxation's coarser k-points.", "Relaxing moves the nearest atoms: 6 Ni by 0.04 Å outwards.", "The final run's finer k-points lowered the vacancy's energy by 0.15 eV, which is included. A learned potential (PET-OMat) gave DFT its first guess, and found no other low minimum by pushing the atoms around this vacancy."]}, "run_times": {"this_property": ["The learned potential PET-OMat, relaxations of a supercell with a vacancy (95 atoms, 1 defect position): 52 s on 16 vCPUs (AMD EPYC).", "Our DFT code, r²SCAN relaxation in a fixed cell, 2 runs (18 k-points, 4 steps): 37 s (96 atoms) and 39 s (95 atoms) on 16 vCPUs (AMD EPYC).", "Our DFT code, r²SCAN single point, 5 runs: from 6 s (12 atoms, 1,440 k-points) to 1.7 min (95 atoms, 180 k-points) on 16 vCPUs (AMD EPYC), summing to 4.8 min.", "Our DFT code, r²SCAN single point (12 atoms, 144 k-points): 6 s on 4 vCPUs (AMD EPYC).", "Together these used 1.9 vCPU-hours.", "Its runs, timed or not, include those on the perfect crystal, but not any shared ones behind its element's energy."]}}